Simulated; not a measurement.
{"formula": "Cs2TmLuO4", "space_group": "P-3m1", "property": "band gap", "method": {"name": "HSE06, without phonons or spin–orbit coupling", "program": "our DFT code", "known_error": "In our tests on crystals other than halides to which it gave 4 to 6 eV, HSE06 missed 14 measured band gaps by 0.4 eV on average, nearly always too narrow, and 28 edges of absorption by as much, either way."}, "notes": ["Real 4f levels can lie within the gap, and absorb light below it.", "The remaining notes are on the crystal's structure and ground state.", "Tm is calculated as trivalent, with its 4f electrons held in the core, so their moment and levels are left out. Its PAW file is pslibrary's, regenerated with an added f projector that was set by agreement with VASP.", "Tm's empty 4f level may really lie below the conduction band, and narrow the gap."], "values": {"band_gap_eV": 4.06, "gap_type": "indirect", "valence_top_at": "Γ", "conduction_bottom_at": "M", "least_direct_gap_eV": 4.43, "least_direct_gap_at": "M"}, "structure": {"cell": {"a": 3.467, "c": 13.598}, "sites": [["Cs", "2d", "1/3", "2/3", 0.2501], ["Tm", "1a", 0, 0, 0], ["Lu", "1b", 0, 0, 0.5], ["O", "2d", "1/3", "2/3", 0.581], ["O", "2d", "1/3", "2/3", 0.919]], "relaxed_in": "r²SCAN", "starting_structure": "a calculated one from the Open Quantum Materials Database"}, "ground_state": {"method": "r²SCAN", "program": "our DFT code", "energy_above_hull_meV_per_atom": 4, "band_gap_eV": 3.09, "magnetic_order_without_4f_moments": "none"}, "run_times": {"this_property": ["Our DFT code, HSE06 single point with band energies (8 atoms, 36 k-points, bands at 2 k-points): 30 s on 16 vCPUs (Intel Xeon)."]}}